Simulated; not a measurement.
{"formula": "AgCdAlTe3", "space_group": "Cm", "property": "point defect", "of": {"defect": "Ag vacancy"}, "method": {"name": "HSE06 supercell at one k-point, with the atoms held where r²SCAN+rVV10 left them after a search in PBEsol, and corrected for its size", "program": "VASP 6.6.1, with our DFT code for the band gap and the permittivities, and pydefect 0.10.1 for the correction"}, "notes": ["Charges from +1 to −1 were calculated, in a supercell of 48 atoms whose images lie 10.9 Å apart. There, at one mean-value k-point, away from Γ, VASP relaxed seven defect structures with PBEsol, and then, with r²SCAN+rVV10, the best at each charge that the defect held. A relaxation stops, often at its first step in the second functional, once it is predicted to gain under 4 meV more in the first or 8 meV in the second, and that gain is counted. One that runs out of steps may have up to 50 meV left. The size correction (after Kumagai and Oba) uses a static permittivity of 9.8 to 10.3 by axis.", "A shallow level's depth isn't the hybrid's own, since the model takes its mass and permittivity from the study in r²SCAN.", "The remaining notes are on the crystal's structure and ground state.", "r²SCAN+rVV10 puts Cu's and Ag's filled d levels too high, so such a compound's gap is typically 0.6 to 1.1 eV too narrow, and can close."], "values": {"host_band_gap_eV": 1.32, "stable_charges": [0, -1], "transition_levels": [{"charges": "0/-1", "above_valence_band_eV": 0.08, "below_conduction_band_eV": 1.24, "kind": "shallow acceptor"}]}, "structure": {"cell": {"a": 14.828, "b": 4.427, "c": 6.434, "beta": 115.74}, "sites": [["Ag", "2a", 0, 0, 0], ["Cd", "2a", 0.3283, 0, 0.3257], ["Al", "2a", 0.6595, 0, 0.6421], ["Te", "2a", 0.1602, 0, 0.8833], ["Te", "2a", 0.5014, 0, 0.2558], ["Te", "2a", 0.8242, 0, 0.5899]], "relaxed_in": "r²SCAN+rVV10", "starting_structure": "a calculated one, made by putting other elements into a structure from the Materials Project or the Crystallography Open Database and relaxing it with the learned potential PET-OMat"}, "ground_state": {"method": "r²SCAN+rVV10", "program": "our DFT code", "energy_above_hull_meV_per_atom": 20, "magnetic_order": "none"}, "notes_on_the_results": {"notes": ["VASP then ran HSE06 on three of the defect's structures and on the perfect cell, with the atoms held. Those are the states that were stable in r²SCAN or might become so, and the hybrid hasn't tested any other charge. The valence-band top is the perfect cell's highest level, moved by r²SCAN's step from its k-point to the true top, and the gap of 1.3 eV is HSE06's by our DFT code. These values leave out spin–orbit coupling, which narrows the ground state's gap by 0.07 eV.", "As the Fermi level rises through the gap, the defect's charge goes from 0 to −1. (0/−1) is shallow: no deeper state of its hole was found, and a hydrogen-like model with a calculated band mass of 0.63 free-electron masses binds it by roughly 0.084 eV. No positive state was found to be stable in the gap.", "Counting from the valence-band top, the study from r²SCAN+rVV10's energies, in the same gap, has (0/−1) shallow, about 0.084 eV from the valence-band top by a hydrogen-like model.", "At a charge of −1, its 4 nearest Te (at first 2.75 to 2.79 Å away) move about 0.2 Å inwards."], "on_the_method": {"known_error": "This sort of defect wasn't checked systematically, but donors' levels deeper than 0.1 eV were 0.3 eV from measured ones on average, and anion vacancies' 0.5 eV."}}, "run_times": {"this_property": ["Our DFT code, r²SCAN single point, 2 runs (6 atoms): 5 s (48 k-points) and 29 s (192 k-points) on 4 vCPUs.", "Our DFT code, r²SCAN single point with band energies (6 atoms, 135 k-points, bands at 164 k-points): 17 s on 16 vCPUs (Intel Xeon).", "Our DFT code, r²SCAN single point with band energies (6 atoms, 135 k-points, bands at 21 k-points): 22 s on 4 vCPUs (Intel Xeon Platinum 8488C).", "Our DFT code, HSE06 single point with band energies (6 atoms, 72 k-points, bands at 2 k-points): 77 s on 16 vCPUs (AMD EPYC).", "Our DFT code, HSE06 single point (6 atoms, 72 k-points): 59 s on 16 vCPUs (AMD EPYC).", "Our DFT code, r²SCAN single point with band energies (6 atoms, 135 k-points, bands at 4 k-points): 14 s on 4 vCPUs (AMD EPYC).", "Our DFT code, r²SCAN DFPT Γ-point phonons, permittivity and Born charges with their ground state (6 atoms, 135 k-points, further k-points of its own for the field's response): 66 s on 16 vCPUs (AMD EPYC).", "pydefect, finite-size charge corrections, 13 runs: 2 to 4 s each on 4 vCPUs (AMD EPYC), summing to 35 s.", "Its runs, timed or not, include those on the perfect crystal, and the semilocal search for the defect's structures."]}}